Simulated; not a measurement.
{"formula": "Al2Ge2O7", "space_group": "C2/c", "property": "shifts of the vibrations at Γ with pressure", "method": {"name": "harmonic modes at Γ, from force constants by perturbation theory in r²SCAN, in cells with 2% less and more volume, with the shape and atoms relaxed", "program": "The DFT code, with our own scripts for the modes and their slopes", "known_error": "In our tests on 14 insulators without moments, half of 62 measured slopes, all under 10 cm⁻¹ per GPa, were met within 0.4, and nine in ten within 1.1."}, "notes": ["A Grüneisen parameter is −d ln ν/d ln V, and a slope is that times the frequency over the bulk modulus, both at zero pressure and 0 K.", "In our tests, two codes' Grüneisen parameters differed by up to 0.15 for lines above 170 cm⁻¹, and mostly by up to 0.4 for those from 90 to 150, and none under 90 was compared. For a line near 90 cm⁻¹ that pressure softens fast, they were −5.9 and −4.4.", "Polar modes are taken at their transverse frequencies.", "The cell's angles change too, so the axes' changes needn't add up to the volume's.", "The remaining notes are on the crystal's structure and ground state.", "The gap in r²SCAN is typically 20 to 30% too narrow, by our tests."], "structure": {"cell": {"a": 7.159, "b": 7.742, "c": 9.716, "beta": 110.5}, "sites": [["Al", "8f", 0.1706, 0.0769, 0.4788], ["Ge", "8f", 0.2406, 0.2518, 0.7945], ["O", "4e", 0, 0.6657, 0.25], ["O", "8f", 0.1008, 0.0831, 0.1026], ["O", "8f", 0.2111, 0.2723, 0.3714], ["O", "8f", 0.2135, 0.4314, 0.1016]], "relaxed_in": "r²SCAN", "starting_structure": "a measured one from the Crystallography Open Database"}, "values": {"highest_mode_slope_cm-1_per_GPa": 4.0, "highest_mode_gruneisen_parameter": 0.47, "least_gruneisen_parameter_of_modes_from_50_cm-1": null, "modes": [{"frequency_cm-1": 105, "symmetry": "Ag", "allowed_in": "Raman", "gruneisen_parameter": -1.0, "slope_cm-1_per_GPa": -0.9, "kinetic_energy_and_motion": "O 61%, Ge 39%"}, {"frequency_cm-1": 106, "symmetry": "Au", "allowed_in": "infrared", "gruneisen_parameter": 0.4, "slope_cm-1_per_GPa": 0.4, "kinetic_energy_and_motion": "O 70%, Ge 24%"}, {"frequency_cm-1": 119, "symmetry": "Bg", "allowed_in": "Raman", "gruneisen_parameter": -0.2, "slope_cm-1_per_GPa": -0.2, "kinetic_energy_and_motion": "Ge 68%, O 28%"}, {"frequency_cm-1": 130, "symmetry": "Bu", "allowed_in": "infrared", "gruneisen_parameter": -0.4, "slope_cm-1_per_GPa": -0.5, "kinetic_energy_and_motion": "O 42%, Ge 34%, Al 24%"}, {"frequency_cm-1": 131, "symmetry": "Ag", "allowed_in": "Raman", "gruneisen_parameter": null, "slope_cm-1_per_GPa": null, "kinetic_energy_and_motion": "O 77%, Ge 22%"}, {"frequency_cm-1": 136, "symmetry": "Bg", "allowed_in": "Raman", "gruneisen_parameter": -0.3, "slope_cm-1_per_GPa": -0.3, "kinetic_energy_and_motion": "O 69%, Ge 30%"}, {"frequency_cm-1": 162, "symmetry": "Bu", "allowed_in": "infrared", "gruneisen_parameter": -0.2, "slope_cm-1_per_GPa": -0.2, "kinetic_energy_and_motion": "O 82%"}, {"frequency_cm-1": 167, "symmetry": "Au", "allowed_in": "infrared", "gruneisen_parameter": -0.1, "slope_cm-1_per_GPa": -0.1, "kinetic_energy_and_motion": "O 49%, Al 44%"}, {"frequency_cm-1": 174, "symmetry": "Bg", "allowed_in": "Raman", "gruneisen_parameter": -0.6, "slope_cm-1_per_GPa": -0.9, "kinetic_energy_and_motion": "O 62%, Ge 35%"}, {"frequency_cm-1": 212, "symmetry": "Ag", "allowed_in": "Raman", "gruneisen_parameter": 0.07, "slope_cm-1_per_GPa": 0.1, "kinetic_energy_and_motion": "Ge 64%, O 24%"}, {"frequency_cm-1": 225, "symmetry": "Bu", "allowed_in": "infrared", "gruneisen_parameter": -0.28, "slope_cm-1_per_GPa": -0.6, "kinetic_energy_and_motion": "O 56%, Ge 32%"}, {"frequency_cm-1": 225, "symmetry": "Bg", "allowed_in": "Raman", "gruneisen_parameter": 0.09, "slope_cm-1_per_GPa": 0.2, "kinetic_energy_and_motion": "O 49%, Ge 37%"}, {"frequency_cm-1": 226, "symmetry": "Au", "allowed_in": "infrared", "gruneisen_parameter": 0.07, "slope_cm-1_per_GPa": 0.1, "kinetic_energy_and_motion": "Ge 52%, O 46%"}, {"frequency_cm-1": 239, "symmetry": "Bu", "allowed_in": "infrared", "gruneisen_parameter": -0.44, "slope_cm-1_per_GPa": -0.9, "kinetic_energy_and_motion": "O 65%, Al 18%, Ge 17%"}, {"frequency_cm-1": 257, "symmetry": "Ag", "allowed_in": "Raman", "gruneisen_parameter": 0.34, "slope_cm-1_per_GPa": 0.8, "kinetic_energy_and_motion": "Ge 62%, O 27%"}, {"frequency_cm-1": 264, "symmetry": "Au", "allowed_in": "infrared", "gruneisen_parameter": 0.05, "slope_cm-1_per_GPa": 0.1, "kinetic_energy_and_motion": "O 57%, Al 28%, Ge 15%"}, {"frequency_cm-1": 266, "symmetry": "Au", "allowed_in": "infrared", "gruneisen_parameter": 0.12, "slope_cm-1_per_GPa": 0.3, "kinetic_energy_and_motion": "O 57%, Ge 40%"}, {"frequency_cm-1": 281, "symmetry": "Bg", "allowed_in": "Raman", "gruneisen_parameter": 0.41, "slope_cm-1_per_GPa": 1.0, "kinetic_energy_and_motion": "O 67%, Ge 17%, Al 16%"}, {"frequency_cm-1": 291, "symmetry": "Bu", "allowed_in": "infrared", "gruneisen_parameter": 0.24, "slope_cm-1_per_GPa": 0.6, "kinetic_energy_and_motion": "O 60%, Ge 33%"}, {"frequency_cm-1": 308, "symmetry": "Ag", "allowed_in": "Raman", "gruneisen_parameter": 0.11, "slope_cm-1_per_GPa": 0.3, "kinetic_energy_and_motion": "O 72%, Al 18%"}, {"frequency_cm-1": 311, "symmetry": "Bg", "allowed_in": "Raman", "gruneisen_parameter": 0.64, "slope_cm-1_per_GPa": 1.7, "kinetic_energy_and_motion": "Al 63%, O 20%, Ge 17%"}, {"frequency_cm-1": 319, "symmetry": "Ag", "allowed_in": "Raman", "gruneisen_parameter": 0.91, "slope_cm-1_per_GPa": 2.5, "kinetic_energy_and_motion": "Al 79%, O 20%"}, {"frequency_cm-1": 331, "symmetry": "Bg", "allowed_in": "Raman", "gruneisen_parameter": 0.23, "slope_cm-1_per_GPa": 0.7, "kinetic_energy_and_motion": "O 84%"}, {"frequency_cm-1": 332, "symmetry": "Au", "allowed_in": "infrared", "gruneisen_parameter": 0.22, "slope_cm-1_per_GPa": 0.6, "kinetic_energy_and_motion": "O 61%, Al 22%, Ge 17%"}, {"frequency_cm-1": 337, "symmetry": "Bu", "allowed_in": "infrared", "gruneisen_parameter": 0.42, "slope_cm-1_per_GPa": 1.2, "kinetic_energy_and_motion": "O 77%, Al 16%"}, {"frequency_cm-1": 352, "symmetry": "Bg", "allowed_in": "Raman", "gruneisen_parameter": 1.22, "slope_cm-1_per_GPa": 3.7, "kinetic_energy_and_motion": "O 72%, Ge 16%"}, {"frequency_cm-1": 372, "symmetry": "Ag", "allowed_in": "Raman", "gruneisen_parameter": 0.48, "slope_cm-1_per_GPa": 1.5, "kinetic_energy_and_motion": "O 85%"}, {"frequency_cm-1": 378, "symmetry": "Bg", "allowed_in": "Raman", "gruneisen_parameter": 0.16, "slope_cm-1_per_GPa": 0.5, "kinetic_energy_and_motion": "O 68%, Ge 22%"}, {"frequency_cm-1": 384, "symmetry": "Bu", "allowed_in": "infrared", "gruneisen_parameter": 0.09, "slope_cm-1_per_GPa": 0.3, "kinetic_energy_and_motion": "O 82%, Al 15%"}, {"frequency_cm-1": 399, "symmetry": "Ag", "allowed_in": "Raman", "gruneisen_parameter": 0.37, "slope_cm-1_per_GPa": 1.3, "kinetic_energy_and_motion": "O 83%"}, {"frequency_cm-1": 419, "symmetry": "Au", "allowed_in": "infrared", "gruneisen_parameter": 0.23, "slope_cm-1_per_GPa": 0.8, "kinetic_energy_and_motion": "O 85%"}, {"frequency_cm-1": 434, "symmetry": "Ag", "allowed_in": "Raman", "gruneisen_parameter": 0.79, "slope_cm-1_per_GPa": 3.0, "kinetic_energy_and_motion": "O 90%; stretches Al–O"}, {"frequency_cm-1": 472, "symmetry": "Au", "allowed_in": "infrared", "gruneisen_parameter": 0.27, "slope_cm-1_per_GPa": 1.1, "kinetic_energy_and_motion": "O 63%, Ge 24%"}, {"frequency_cm-1": 477, "symmetry": "Bg", "allowed_in": "Raman", "gruneisen_parameter": 0.6, "slope_cm-1_per_GPa": 2.5, "kinetic_energy_and_motion": "O 95%; stretches Al–O"}, {"frequency_cm-1": 493, "symmetry": "Ag", "allowed_in": "Raman", "gruneisen_parameter": 0.28, "slope_cm-1_per_GPa": 1.2, "kinetic_energy_and_motion": "O 59%, Ge 36%"}, {"frequency_cm-1": 499, "symmetry": "Bu", "allowed_in": "infrared", "gruneisen_parameter": 1.01, "slope_cm-1_per_GPa": 4.4, "kinetic_energy_and_motion": "Al 49%, O 38%; stretches Al–O"}, {"frequency_cm-1": 513, "symmetry": "Bg", "allowed_in": "Raman", "gruneisen_parameter": 1.1, "slope_cm-1_per_GPa": 4.9, "kinetic_energy_and_motion": "Al 73%, O 25%; stretches Al–O"}, {"frequency_cm-1": 524, "symmetry": "Bu", "allowed_in": "infrared", "gruneisen_parameter": 0.96, "slope_cm-1_per_GPa": 4.4, "kinetic_energy_and_motion": "O 52%, Al 38%; stretches Al–O"}, {"frequency_cm-1": 525, "symmetry": "Au", "allowed_in": "infrared", "gruneisen_parameter": 0.83, "slope_cm-1_per_GPa": 3.8, "kinetic_energy_and_motion": "O 46%, Al 34%, Ge 21%"}, {"frequency_cm-1": 530, "symmetry": "Ag", "allowed_in": "Raman", "gruneisen_parameter": 1.09, "slope_cm-1_per_GPa": 5.0, "kinetic_energy_and_motion": "Al 69%, O 25%; stretches Al–O"}, {"frequency_cm-1": 531, "symmetry": "Au", "allowed_in": "infrared", "gruneisen_parameter": 1.07, "slope_cm-1_per_GPa": 4.9, "kinetic_energy_and_motion": "O 49%, Al 41%; stretches Al–O"}, {"frequency_cm-1": 549, "symmetry": "Au", "allowed_in": "infrared", "gruneisen_parameter": 1.06, "slope_cm-1_per_GPa": 5.0, "kinetic_energy_and_motion": "O 51%, Al 37%; stretches Al–O"}, {"frequency_cm-1": 567, "symmetry": "Bu", "allowed_in": "infrared", "gruneisen_parameter": 1.07, "slope_cm-1_per_GPa": 5.3, "kinetic_energy_and_motion": "O 52%, Al 34%; stretches Al–O"}, {"frequency_cm-1": 579, "symmetry": "Bg", "allowed_in": "Raman", "gruneisen_parameter": 1.18, "slope_cm-1_per_GPa": 5.9, "kinetic_energy_and_motion": "Al 53%, O 36%; stretches Al–O"}, {"frequency_cm-1": 580, "symmetry": "Ag", "allowed_in": "Raman", "gruneisen_parameter": 1.06, "slope_cm-1_per_GPa": 5.3, "kinetic_energy_and_motion": "Al 56%, O 29%, Ge 16%"}, {"frequency_cm-1": 634, "symmetry": "Bg", "allowed_in": "Raman", "gruneisen_parameter": 0.95, "slope_cm-1_per_GPa": 5.2, "kinetic_energy_and_motion": "O 63%, Al 30%; stretches Al–O"}, {"frequency_cm-1": 642, "symmetry": "Ag", "allowed_in": "Raman", "gruneisen_parameter": 1.18, "slope_cm-1_per_GPa": 6.5, "kinetic_energy_and_motion": "O 73%, Al 23%; stretches Al–O"}, {"frequency_cm-1": 646, "symmetry": "Au", "allowed_in": "infrared", "gruneisen_parameter": 1.28, "slope_cm-1_per_GPa": 7.1, "kinetic_energy_and_motion": "O 84%; stretches Al–O"}, {"frequency_cm-1": 664, "symmetry": "Bu", "allowed_in": "infrared", "gruneisen_parameter": 1.07, "slope_cm-1_per_GPa": 6.2, "kinetic_energy_and_motion": "O 70%, Al 20%; stretches Al–O"}, {"frequency_cm-1": 728, "symmetry": "Bu", "allowed_in": "infrared", "gruneisen_parameter": 0.99, "slope_cm-1_per_GPa": 6.2, "kinetic_energy_and_motion": "O 83%; stretches Ge–O and Al–O"}, {"frequency_cm-1": 733, "symmetry": "Au", "allowed_in": "infrared", "gruneisen_parameter": 0.73, "slope_cm-1_per_GPa": 4.6, "kinetic_energy_and_motion": "O 82%; stretches Ge–O and Al–O"}, {"frequency_cm-1": 746, "symmetry": "Bu", "allowed_in": "infrared", "gruneisen_parameter": 0.76, "slope_cm-1_per_GPa": 4.9, "kinetic_energy_and_motion": "O 86%; stretches Ge–O and Al–O"}, {"frequency_cm-1": 821, "symmetry": "Au", "allowed_in": "infrared", "gruneisen_parameter": 0.78, "slope_cm-1_per_GPa": 5.5, "kinetic_energy_and_motion": "O 81%; stretches Al–O and Ge–O"}, {"frequency_cm-1": 847, "symmetry": "Ag", "allowed_in": "Raman", "gruneisen_parameter": 0.84, "slope_cm-1_per_GPa": 6.2, "kinetic_energy_and_motion": "O 93%; stretches Ge–O"}, {"frequency_cm-1": 848, "symmetry": "Bg", "allowed_in": "Raman", "gruneisen_parameter": 0.89, "slope_cm-1_per_GPa": 6.6, "kinetic_energy_and_motion": "O 92%; stretches Ge–O"}, {"frequency_cm-1": 875, "symmetry": "Ag", "allowed_in": "Raman", "gruneisen_parameter": 0.79, "slope_cm-1_per_GPa": 6.0, "kinetic_energy_and_motion": "O 93%; stretches Ge–O and Al–O"}, {"frequency_cm-1": 881, "symmetry": "Bg", "allowed_in": "Raman", "gruneisen_parameter": 0.77, "slope_cm-1_per_GPa": 5.9, "kinetic_energy_and_motion": "O 90%; stretches Ge–O"}, {"frequency_cm-1": 910, "symmetry": "Bu", "allowed_in": "infrared", "gruneisen_parameter": 0.9, "slope_cm-1_per_GPa": 7.1, "kinetic_energy_and_motion": "O 89%; stretches Ge–O"}, {"frequency_cm-1": 934, "symmetry": "Bg", "allowed_in": "Raman", "gruneisen_parameter": 0.9, "slope_cm-1_per_GPa": 7.3, "kinetic_energy_and_motion": "O 90%; stretches Ge–O"}, {"frequency_cm-1": 954, "symmetry": "Ag", "allowed_in": "Raman", "gruneisen_parameter": 0.43, "slope_cm-1_per_GPa": 3.6, "kinetic_energy_and_motion": "O 89%; stretches Ge–O and Al–O"}, {"frequency_cm-1": 958, "symmetry": "Bu", "allowed_in": "infrared", "gruneisen_parameter": 0.46, "slope_cm-1_per_GPa": 3.8, "kinetic_energy_and_motion": "O 93%; stretches Ge–O and Al–O"}, {"frequency_cm-1": 981, "symmetry": "Bg", "allowed_in": "Raman", "gruneisen_parameter": 0.4, "slope_cm-1_per_GPa": 3.4, "kinetic_energy_and_motion": "O 88%; stretches Ge–O and Al–O"}, {"frequency_cm-1": 981, "symmetry": "Au", "allowed_in": "infrared", "gruneisen_parameter": 0.47, "slope_cm-1_per_GPa": 4.0, "kinetic_energy_and_motion": "O 84%; stretches Al–O and Ge–O"}], "bulk_modulus_GPa": 116, "percent_change_of_axes_for_1_percent_of_volume": {"a": 0.59, "b": 0.21, "c": 0.23}}, "ground_state": {"method": "r²SCAN", "program": "dft", "energy_above_hull_meV_per_atom": 28, "magnetic_order": "none"}, "notes_on_the_results": {"notes": ["The line at 131 cm⁻¹ moves too unevenly on the two sides to have a single slope. Squeezing and stretching give Grüneisen parameters of 2.85 and 1.54. Any other figure for such a line is the mean of the two sides', and counts as no value.", "A separate calculation of its harmonic spectrum, by frozen waves, found no imaginary mode at its own wavevectors."]}, "run_times": {"this_property": ["r²SCAN relaxation in a fixed cell, 7 runs (22 atoms, 144 k-points): from 14 s (2 steps) to 24 s (5 steps) on 16 vCPUs (AMD EPYC), summing to 2.2 min.", "r²SCAN DFPT Γ-point phonons with their ground state, 3 runs (22 atoms, 45 k-points): 29 to 32 s each on 16 vCPUs (AMD EPYC), summing to 91 s.", "Together these used 59 vCPU-minutes."]}}